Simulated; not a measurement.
{"formula": "Y4Ru2Au", "space_group": "R-3m", "property": "Mössbauer parameters", "of": {"nucleus": "99Ru"}, "method": {"name": "r²SCAN", "program": "dft", "known_error": "In our tests its isomer shifts missed 11 measured ones by 0.06 mm/s on average, of a range of 1.9."}, "notes": ["The parameters are for atoms at rest. Velocities are for the γ ray of 89.4 keV. The coupling is eQVzz, for the excited level's tabulated quadrupole moment Q of +231 mb (Stone, IAEA, INDC(NDS)-0833, 2021).", "The isomer shift is against Ru metal, from the density at the nucleus by a straight line that is fitted to the measured shifts of 11 sites. Four of those are complex ions, which we calculated in salts of our own choice. We haven't compared this nucleus's calculated couplings with measured ones.", "Spin–orbit coupling is left out, which can move the gradients at and beside Au. In our tests it moved some heavy elements' by next to nothing, and Bi's in Bi₂Se₃ by over half."], "structure": {"cell": {"a": 4.866, "c": 23.533}, "sites": [["Y", "6c", 0, 0, 0.1289], ["Y", "6c", 0, 0, 0.3799], ["Ru", "6c", 0, 0, 0.252], ["Au", "3a", 0, 0, 0]], "relaxed_in": "r²SCAN", "starting_structure": "a calculated one from the Alexandria database"}, "values": {"sites": {"Ru": {"isomer_shift_mm_per_s": 0.16, "quadrupole_coupling_mm_per_s": 0.03, "Vzz_1e21_V_per_m2": 0.42, "asymmetry": 0, "Vzz_axis": "along c (towards a neighbouring Y)"}}}, "ground_state": {"method": "r²SCAN", "program": "dft", "energy_above_hull_meV_per_atom": 69, "magnetic_order": "none"}, "notes_on_the_results": {"notes": ["By Löwdin's projections, Ru's d orbitals hold 7.67 electrons, and dxy + dx²−y² − (dxz + dyz)/2 − dz² is 0.00, with z along the axis of Vzz. These counts move charge from anions to cations, so they compare only between sites with like neighbours, and to about 0.03 electron. A positive imbalance makes Vzz more positive, but uneven p orbitals, which aren't counted, often outweigh it."]}, "run_times": {"this_property": ["r²SCAN single point with electric field gradients (7 atoms, 2,916 k-points): 13 s on 16 vCPUs (AMD EPYC).", "r²SCAN single point with electric field gradients (7 atoms, 1,323 k-points): 23 s on 4 vCPUs (AMD EPYC).", "r²SCAN single point (7 atoms, 500 k-points): 17 s on 4 vCPUs (AMD EPYC).", "Together these used 6.1 vCPU-minutes."]}}